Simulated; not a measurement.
{"formula": "Ca2Rh2GaSn3", "space_group": "Cm", "property": "optical response and colour of a metal", "method": {"name": "r²SCAN", "program": "dft", "known_error": "In our tests on 21 metals, its reflectance near 633 nm missed the measured one by 4 percentage points in the median, but by 19 to 28 in copper, TiN and AuAl₂, and in an earlier test by 38 in VN."}, "notes": ["The spectrum is that of independent particles, without local fields or spin–orbit coupling. The free electrons' damping isn't calculated, but taken as 0.1 eV. The transitions between bands are smeared by 0.1 eV, and their lifetimes, which would smooth peaks and dips, are left out.", "A reflectance is a flat surface's at normal incidence, and the colour is that of its mirror reflection in daylight. They and ε are means over polarisations. The film is free-standing and has that mean ε, and the sunlight is AM1.5G. The sphere is far smaller than the wavelength, and a value for a range is a mean over photon energy.", "The lowest plasmon is taken as the first energy at which ε₁ rises through zero with an ε₂ under 2, or under 5 if that zero is sharp. The strongest peak of energy loss can lie far higher. Over 8 eV ε₁ often grazes zero, so the plasmon can be many eV wide, and another zero could have counted. Its energy hasn't been tested against measurement."], "structure": {"cell": {"a": 10.775, "b": 4.329, "c": 7.339, "beta": 90.08}, "sites": [["Ca", "2a", 0, 0, 0], ["Ca", "2a", 0.1333, 0, 0.5223], ["Rh", "2a", 0.2722, 0, 0.9961], ["Rh", "2a", 0.8503, 0, 0.5076], ["Ga", "2a", 0.7223, 0, 0.808], ["Sn", "2a", 0.4163, 0, 0.3001], ["Sn", "2a", 0.4213, 0, 0.7066], ["Sn", "2a", 0.7069, 0, 0.2013]], "relaxed_in": "r²SCAN", "starting_structure": "a calculated one from the Open Quantum Materials Database"}, "values": {"unscreened_plasma_energy_of_free_electrons_eV": 4.27, "least_unscreened_plasma_energy_over_polarisations_eV": 3.68, "polarisation_of_plasmon_and_onset": "in the direction in which the crystal conducts best", "lowest_plasmon_eV": 13.27, "interband_onset_eV": null, "reflectance_percent": {"450 nm": 42, "550 nm": 45, "633 nm": 46, "650 nm": 46}, "permittivity_at_633_nm": {"ε1": -0.07, "ε2": 12}, "interband_ε2": {"0.5 eV": 53, "0.75 eV": 36, "1 eV": 25, "1.25 eV": 20, "1.5 eV": 17, "2 eV": 12, "3 eV": 11, "5 eV": 7.9}, "plasmonic_quality_−ε1/ε2_at_633_nm": 0.01, "colour_CIELAB": {"L*": 73, "a*": 0, "b*": 3, "C*": 3}, "sunlight_absorbed_by_an_opaque_piece_percent": 44, "daylight_through_a_10_nm_film_percent": 34, "width_of_hyperbolic_range_eV": 0.0, "absorption_of_a_small_sphere_in_water_um2_per_um3": {"400 to 700 nm": 20, "700 to 1350 nm": 7.5}, "mean_interband_ε2_from_800_to_2500_nm": 28}, "ground_state": {"method": "r²SCAN", "program": "dft", "energy_above_hull_meV_per_atom": 23, "magnetic_order": "none"}, "notes_on_the_results": {"notes": ["The free electrons' plasma energy is 4.27 eV (5.2 along b, 3.8 along c and 3.7 along a). The plasmon is given for light polarised in the direction in which the crystal conducts best. That polarisation's ε₁ first rises through zero at 1.87 eV, but with an ε₂ of 8.8 that is too damped to count as a plasmon. The lowest zero that is sharp, or has little loss, is the plasmon at 13.27 eV.", "For light polarised in the direction in which the crystal conducts best, the ε₂ of the transitions between bands is already over 1 at 0.3 eV, the lowest energy that is looked at, so no onset is given. A clear window, in which it stays under 1 just above the plasmon, is looked for only where the plasmon lies under 5 eV.", "At 633 nm, by axis, ε is −1.6 + 12i at 15° from c, 0.25 + 16i at 15° from a and 1.1 + 9.7i along b. Depending on the polarisation, the reflectance runs from 39 to 49%, a contrast of 10 points.", "The absorption of a small sphere of it in water has no strong, clear peak between 0.5 and 5 eV, but rises to 62 μm² per μm³ by 5 eV. The sphere's plasmon needs ε₁ near −3.5 and a small ε₂.", "From 3.83 eV to 4.73 eV, ε₁ is negative for one polarisation and positive for another, and that is the widest of several such stretches. But to count as hyperbolic it has to be larger in size than ε₂ in both, and no such range is 0.05 eV wide. Within that stretch it comes nearest at 4.07 eV, where ε is −2.5 + 12i nearly perpendicular to the ab plane and 1.9 + 9.4i along b."]}, "run_times": {"this_property": ["r²SCAN single point with independent-particle optics (8 atoms, 320 k-points, 80-point k-mesh for the optics, 125 bands, k·p interpolation between the k-points): 1.8 min on 4 vCPUs (AMD EPYC)."]}}